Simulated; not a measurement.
{"formula": "NbGa2Al", "space_group": "I-4m2", "property": "relaxed structure and formation energy", "method": {"name": "r²SCAN", "program": "dft", "known_error": "On alloys and other crystals with few anions or none in our tests, it missed measured formation enthalpies by 0.05 eV per atom and volumes by 1.5% on average. Its competing phases and elements may have used one too. Put on one zero, their energies agreed within 0.13 meV per atom in nine of ten, but about one magnetic run in fifty ended in another state."}, "notes": ["A learned potential took the relaxation's first steps, and DFT finished it. No distortion of lower symmetry was looked for, except any that an order of spins or orbitals brings, so the crystal may be unstable against one.", "The hull is built from a list of measured and predicted phases of these elements, in the same method. Most of those were relaxed by a learned potential and then loosely by DFT, which in a few left the potential's cell as it was.", "In our tests the cohesive energies of 22 transition metals missed by 0.4 eV per atom on average, and a compound carries its elements' errors in proportion.", "The states at the Fermi level are averaged over about 0.1 eV.", "A label such as Ga1 counts that element's sites, in the structure's order.", "The formation energy is relative to bcc Nb, α-Ga and fcc Al.", "Our list of phases has no other structure of this formula, so none was compared."], "values": {"formation_energy_eV_per_atom": -0.421, "energy_above_hull_meV_per_atom": 0, "cohesive_energy_eV_per_atom": 4.35, "band_gap_eV": 0.0, "states_at_fermi_level_per_eV_per_atom": 0.12, "unenhanced_sommerfeld_coefficient_mJ_per_K2_per_mol_of_atoms": 0.28, "density_g_per_cm3": 6.87, "volume_Å3_per_atom": 15.66, "magnetic_order": "none", "dimensions_of_bonding": 3, "is_polar": false, "nearest_neighbours_Å": {"Ga–Al": 2.68, "Nb–Ga": 2.68}, "neighbours": {"Nb": "8 Ga (4 at 2.68 and 4 at 2.89 Å) and 4 Al at 2.89 Å [cuboctahedron]", "Ga1": "4 Nb at 2.68 Å, 4 Ga at 2.89 Å and 4 Al at 2.89 Å [cuboctahedron]", "Ga2": "4 Al at 2.68 Å, 4 Nb at 2.89 Å and 4 Ga at 2.89 Å [cuboctahedron]", "Al": "8 Ga (4 at 2.68 and 4 at 2.89 Å) and 4 Nb at 2.89 Å [cuboctahedron]"}, "shortest_distances_of_other_pairs_Å": {"Nb–Nb": 3.8, "Al–Al": 3.8}, "lowest_mixture_of_other_formulas": [{"formula": "NbGa3", "space_group": "I4/mmm", "share_of_atoms": 0.5, "formation_energy_eV_per_atom": -0.348, "structure_is_from": "the Materials Project"}, {"formula": "NbGaAl2", "space_group": "I4/mmm", "share_of_atoms": 0.5, "formation_energy_eV_per_atom": -0.462, "structure_is_from": "Alexandria"}], "energy_above_that_mixture_meV_per_atom": -16}, "structure": {"cell": {"a": 3.796, "c": 8.698}, "sites": [["Nb", "2a", 0, 0, 0], ["Ga", "2b", 0, 0, 0.5], ["Ga", "2c", 0, 0.5, 0.25], ["Al", "2d", 0, 0.5, 0.75]], "relaxed_in": "r²SCAN", "before_relaxation": {"source": "a calculated one from the Alexandria database", "space_group": "I-4m2", "cell": {"a": 3.825, "c": 8.77}, "sites": [["Nb", "2a", 0, 0, 0], ["Ga", "2b", 0, 0, 0.5], ["Ga", "2c", 0, 0.5, 0.25], ["Al", "2d", 0, 0.5, 0.75]]}}, "notes_on_the_results": {"notes": ["The relaxed crystal is itself among the listed phases, one from Alexandria.", "No moments survive from a start with parallel spins.", "It has no gap, as the valence and conduction bands overlap, by at least 0.65 eV."]}, "run_times": {"relaxation_and_ground_state": ["The learned potential PET-MAD, first guess at the structure, which DFT may not use (4 atoms): 12 s on 4 vCPUs (AMD EPYC).", "r²SCAN single point, 3 runs (4 atoms): from 5 s (512 k-points, light settings) to 9 s (512 k-points, spin-polarised, light settings) on 4 vCPUs (AMD EPYC), summing to 20 s.", "r²SCAN relaxation (4 atoms, 600 k-points, 5 steps): 12 s on 4 vCPUs (AMD EPYC).", "r²SCAN relaxation (4 atoms, 3,888 k-points, 5 steps): 13 s on 16 vCPUs (AMD EPYC).", "r²SCAN single point with band energies, 3 runs (4 atoms, 864 k-points): from 8 s (bands at 27 k-points) to 15 s (bands at 301 k-points) on 4 vCPUs (AMD EPYC), summing to 31 s.", "r²SCAN single point with band energies (4 atoms, 864 k-points, bands at 970 k-points): 9 s on 16 vCPUs (AMD EPYC).", "Together these used 11 vCPU-minutes."]}}